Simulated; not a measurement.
{"formula": "SrAl(PO4)2", "space_group": "P-3m1", "property": "orbital make-up of the electronic states", "method": {"name": "r²SCAN, with Löwdin's projections of the states", "program": "our DFT code", "known_error": "In our tests on 61 crystals, our DFT code and VASP agreed within 0.05 eV on a centre and 1 point on a share nine times in ten, but another choice of orbitals often changes a share by 10 to 60% of itself, and typically moves a centre by 0.1 eV, or by 0.3 for an early metal's d and 0.7 for a metal's p."}, "notes": ["Our DFT code projects the states on free atoms' orbitals, made orthogonal by Löwdin's method, and our own script averages over energy, so counts and shares are approximate.", "A shell's centre is the mean energy of the middle 80% of its filled states, over all its element's atoms, and its marks are the means around their 10% and 90% points. Its count includes its share of the bonds, so a formally empty shell has one too.", "What a shell has below the lowest energy that is counted, as in the 2s bands of N, O and F, is left out, so its count can be short.", "Energies are from the Fermi level, and states are counted down to −12 eV. A shell may have gaps between its marks, so its centre is a mean and needn't be a level. Weight in a distant band can pull a mark far out, and the centre too.", "Densities of states are of both spins, and are converged to about 5%, except beside narrow peaks and in dips. Those at the Fermi level are averaged over about 0.1 eV, so beside a steep edge they take in its tail.", "The rest of the states lies in shells that aren't named, such as most elements' outer s, or in no orbital, as between the atoms. Most metals' empty p shells aren't projected on, so their neighbours' counts and shares take in part of that weight.", "The empty d shell of Sr is projected on for the shares, and not for the counts.", "The d shell of Sr is wide enough to take in part of the neighbours' states, so its weight at the Fermi level can be too high.", "The remaining notes are on the crystal's structure and ground state.", "r²SCAN can give a metal moments that are too large, or that the real one lacks, and can choose the wrong order."], "caution": "The crystal's structure or ground state is in some doubt; see the notes after the results.", "structure": {"cell": {"a": 5.052, "c": 6.795}, "sites": [["Sr", "1a", 0, 0, 0], ["Al", "1b", 0, 0, 0.5], ["P", "2d", "1/3", "2/3", 0.2614], ["O", "2d", "1/3", "2/3", 0.0359], ["O", "6i", 0.1677, 0.8323, 0.3314]], "relaxed_in": "r²SCAN", "starting_structure": "a calculated one from the Alexandria database"}, "values": {"filled_shells": {"Al 3p": {"electrons_per_atom": 0.7, "centre_eV": -6.1, "lower_mark_eV": -8.4, "upper_mark_eV": -2.7}, "P 3p": {"electrons_per_atom": 1.0, "centre_eV": -5.1, "lower_mark_eV": -7.0, "upper_mark_eV": -2.5}, "O 2p": {"electrons_per_atom": 5.0, "centre_eV": -2.84, "lower_mark_eV": -6.7, "upper_mark_eV": -0.5}}, "states_at_the_fermi_level_per_eV_per_atom": 0.32, "mean_states_per_eV_per_atom_in_ranges_from_the_fermi_level": {"−1.5 to 0 eV": 0.61, "−0.3 to 0 eV": 0.57, "0 to 0.3 eV": 0.28, "0 to 1.5 eV": 0.056}, "shares_at_the_fermi_level_percent": {"O 2p": 98, "Sr 4d": 1, "the rest": 1}, "states_at_the_fermi_level_per_eV_per_atom_of_its_element": {"Sr 4d": 0.034, "Al 3p": 0.003, "P 3p": 0.005, "O 2p": 0.47}}, "ground_state": {"method": "r²SCAN", "program": "our DFT code", "energy_above_hull_meV_per_atom": 95, "magnetic_order": "ferromagnetic", "kind_of_order_is_decided_in_this_method": false}, "notes_on_the_results": {"notes": ["Within 1.5 eV of the Fermi level the density of states, per eV and atom and averaged over about 0.1 eV, is highest (0.79) at −0.75 eV. It stays above half of that from −1.23 to −0.08 eV. Within 1.5 eV of the Fermi level it is lowest (0.000) at the upper end of that range.", "The remaining notes are on the crystal's structure and ground state.", "The magnetic order is undecided, since a rougher run with opposed spins, which are slight within the atomic spheres, ended near or below parallel spins and wasn't followed up.", "The ground state's Fermi level lies about 0.3 eV below a gap of about 6.4 eV, with 1 hole between them for every 12 atoms. The crystal's carriers and moments are those of holes in its anions' p bands. A functional without exact exchange spreads such holes too far, and so can a hybrid on the same symmetric structure. A real crystal would probably trap them, on single anions or in bonds between two, and not be a magnetic metal."]}, "run_times": {"this_property": ["Our DFT code, r²SCAN single point with density of states, 2 runs (12 atoms, 384 k-points, 2,250-point k-mesh for the density of states, spin-polarised): 26 to 28 s each on 16 vCPUs (AMD EPYC).", "Of these, the runs added for the analysis of the shells (methods run: r²SCAN) used 7.5 vCPU-minutes.", "Of these, the runs added for the analysis of the Fermi level (methods run: r²SCAN) used 6.9 vCPU-minutes.", "A calculation may also rest on runs that weren't added for it."]}}